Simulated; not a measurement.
{"formula": "Na3LiU2Se6", "space_group": "C2/m", "property": "Bader charges", "method": {"name": "r²SCAN+rVV10, with Bader's analysis of the density", "program": "our DFT code", "known_error": "In our tests on over 100 crystals, our DFT code's and VASP's mean charges of an element differed by 0.01 e in the median, and by about 0.3 e at most, in perchlorates, where our DFT code's match a calculation with all the electrons."}, "notes": ["A Bader charge is not an oxidation state: in a salt it's usually smaller, and in an alloy it also counts how the atoms share the space.", "Our own script averages the atoms' charges, and gives any maximum of the density on a bond between two like atoms of a non-metal or metalloid to those atoms.", "Electrons between the atoms, as in an electride, count as an atom's unless the density has a maximum there.", "The values leave out spin–orbit coupling.", "The remaining notes are on the crystal's structure and ground state.", "A partly filled 5f shell has several states in r²SCAN, and a calculation can end in one that is up to 0.1 eV per atom above the lowest, with another gap and another ranking of the magnetic orders.", "The ground state's moments on uranium are the spins alone, without the orbital moments that spin–orbit coupling brings. The real moments on uranium, and their order, may be quite different, or they may vanish.", "r²SCAN puts the filled 5f levels of uranium too high and the empty ones too low, which can close a gap, and then makes its magnetic order unreliable.", "The ground state's two gaps alone don't show whether spin–orbit coupling has inverted the bands.", "r²SCAN+rVV10 can give a metal moments that are too large, or that the real one lacks, and can choose the wrong order."], "caution": "The crystal's structure or ground state is in some doubt; see the notes after the results.", "structure": {"cell": {"a": 7.132, "b": 12.361, "c": 7.216, "beta": 109.23}, "sites": [["Na", "2a", 0, 0, 0], ["Na", "4g", 0, 0.337, 0], ["Li", "2d", 0, 0.5, 0.5], ["U", "4h", 0, 0.1672, 0.5], ["Se", "4i", 0.2355, 0, 0.7319], ["Se", "8j", 0.2481, 0.3294, 0.731]], "relaxed_in": "r²SCAN+rVV10", "starting_structure": "a calculated one from the Alexandria database"}, "values": {"mean_charges_e": {"Na": 0.86, "Li": 0.91, "U": 1.96, "Se": -1.24}, "mean_basin_volumes_Å3": {"Na": 9.5, "Li": 4.3, "U": 20.6, "Se": 37.7}}, "ground_state": {"method": "r²SCAN+rVV10", "program": "our DFT code", "energy_above_hull_meV_per_atom": 3, "magnetic_order": "ferromagnetic", "kind_of_order_is_decided_in_this_method": false}, "notes_on_the_results": {"notes": ["The remaining notes are on the crystal's structure and ground state.", "The magnetic order is undecided, since the lowest states are too close to rank with confidence.", "The ground state's bands, in r²SCAN+rVV10, touch or overlap only slightly, and that functional can close a real gap."]}, "run_times": {"this_property": ["Our DFT code, r²SCAN+rVV10 single point with Bader charges (12 atoms, 288 k-points, spin-polarised): 63 s on 16 vCPUs (AMD EPYC)."]}}